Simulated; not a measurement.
{"formula": "Zn3AsI3", "space_group": "Pm", "property": "electric field gradients and quadrupole couplings", "method": {"name": "r²SCAN+rVV10", "program": "dft", "known_error": "In our tests on 74 crystals, 83 quadrupole couplings of various elements lay typically 10% from the measured ones, and within 25% four times in five, though small ones can be far off."}, "notes": ["The gradients are for atoms at rest. Vzz is the tensor's principal value of largest size. A coupling is the size of eQVzz/h, for the isotope's tabulated quadrupole moment Q (Stone, IAEA, INDC(NDS)-0833, 2021). A site's number counts its element's sites in the structure's order.", "Spin–orbit coupling is left out, which can move the gradients at and beside I. In our tests it moved some heavy elements' by next to nothing, and Bi's in Bi₂Se₃ by over half.", "The remaining notes are on the crystal's structure and ground state.", "The gap in r²SCAN+rVV10 is typically 20 to 30% too narrow, by our tests."], "values": {"sites": {"Zn1": {"Vzz_1e21_V_per_m2": -7.11, "asymmetry": 0.34, "isotope": "67Zn", "quadrupole_coupling_size_MHz": 21.0, "highest_NQR_line_MHz": 6.16}, "Zn2": {"Vzz_1e21_V_per_m2": -7.1, "asymmetry": 0.35, "isotope": "67Zn", "quadrupole_coupling_size_MHz": 20.9, "highest_NQR_line_MHz": 6.14}, "Zn3": {"Vzz_1e21_V_per_m2": -10.8, "asymmetry": 0.38, "isotope": "67Zn", "quadrupole_coupling_size_MHz": 32.0, "highest_NQR_line_MHz": 9.34}, "As": {"Vzz_1e21_V_per_m2": 2.25, "asymmetry": 0.75, "isotope": "75As", "quadrupole_coupling_size_MHz": 16.9, "highest_NQR_line_MHz": 9.23}, "I1": {"Vzz_1e21_V_per_m2": -39.5, "asymmetry": 0.66, "Vzz_axis": "along b", "isotope": "127I", "quadrupole_coupling_size_MHz": 657, "highest_NQR_line_MHz": 184}, "I2": {"Vzz_1e21_V_per_m2": -28.0, "asymmetry": 0.07, "Vzz_axis": "at 75° to its shortest bond (to Zn)", "isotope": "127I", "quadrupole_coupling_size_MHz": 467, "highest_NQR_line_MHz": 140}, "I3": {"Vzz_1e21_V_per_m2": -25.2, "asymmetry": 0.07, "Vzz_axis": "at 72° to its shortest bond (to Zn)", "isotope": "127I", "quadrupole_coupling_size_MHz": 419, "highest_NQR_line_MHz": 126}}}, "structure": {"cell": {"a": 6.934, "b": 4.19, "c": 7.312, "beta": 90.12}, "sites": [["Zn", "1a", 0, 0, 0], ["Zn", "1a", 0.4688, 0, 0.7313], ["Zn", "1b", 0.0285, 0.5, 0.5795], ["As", "1a", 0.1281, 0, 0.7004], ["I", "1a", 0.6268, 0, 0.056], ["I", "1b", 0.1311, 0.5, 0.2069], ["I", "1b", 0.6295, 0.5, 0.5436]], "relaxed_in": "r²SCAN+rVV10", "starting_structure": "a calculated one, made by putting other elements into a structure from the Materials Project or the Crystallography Open Database and relaxing it with the learned potential PET-OMat"}, "ground_state": {"method": "r²SCAN+rVV10", "program": "dft", "energy_above_hull_meV_per_atom": 0, "magnetic_order": "none"}, "notes_on_the_results": {"notes": ["By Löwdin's projections, I1's p orbital along the axis of Vzz holds 1.98 electrons, and the two across it 1.78 each on average; I2's p orbital along the axis of Vzz holds 1.94 electrons, and the two across it 1.81 each on average; I3's p orbital along the axis of Vzz holds 1.92 electrons, and the two across it 1.81 each on average. These counts move charge from anions to cations, so they compare only between sites with like neighbours, and to about 0.03 electron. In our tests an imbalance of under 0.2 electron followed the gradient poorly."]}, "run_times": {"this_property": ["r²SCAN+rVV10 single point with electric field gradients (7 atoms, 180 k-points): 37 s on 4 vCPUs (Intel Xeon).", "r²SCAN+rVV10 single point (7 atoms, 180 k-points): 48 s on 4 vCPUs (Intel Xeon).", "Together these used 5.7 vCPU-minutes."]}}